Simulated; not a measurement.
{"formula": "GeS", "space_group": "Pnma", "property": "relaxed structure and ground state", "method": {"name": "r²SCAN", "program": "dft", "in_general": "The crystal is relaxed with density functional theory in a plane-wave PAW code, using r²SCAN, a meta-GGA functional, with spin. DFT starts from a learned potential's guess (PET-MAD or PET-OMat) where that lies near the starting structure, and from the starting structure too where the guess goes far. A few collinear magnetic orders are tried wherever a moment survives, and the relaxation keeps the starting symmetry unless such an order lowers it. All this is at 0 K, for perfectly ordered crystals, without zero-point energy, spin–orbit coupling, a Hubbard U or long-range dispersion forces."}, "structure": {"cell": {"a": 10.832, "b": 3.589, "c": 4.55}, "sites": [["Ge", "4c", 0.1283, 0.25, 0.1361], ["S", "4c", 0.3446, 0.25, 0.987]], "relaxed_in": "r²SCAN", "starting_structure": "a measured one from the Crystallography Open Database", "before_relaxation": {"space_group": "Pnma", "cell": {"a": 10.47, "b": 3.641, "c": 4.297}, "sites": [["Ge", "4c", 0.122, 0.25, 0.127], ["S", "4c", 0.3491, 0.25, 0.9989]]}}, "values": {"volume_Å3_per_atom": 22.11, "density_g_per_cm3": 3.93, "formation_energy_eV_per_atom": -0.257, "cohesive_energy_eV_per_atom": 3.67, "band_gap_eV": 1.36, "least_direct_gap_eV": 1.36, "magnetic_order": "none"}, "measured": ["Measured at an unlisted temperature: a = 10.470 Å, b = 3.641 Å and c = 4.297 Å (Bissert and Hesse, Acta Crystallographica B 34, 1322, 1978; COD 2107064). The relaxed volume is 8.0% larger. In the measured cell, the relaxed fractional coordinates put every atom within 0.08 Å of its measured place."], "notes_on_the_results": {"notes": ["Relaxed GeS: space group Pnma, 8 atoms in the primitive cell, 22.11 Å³ per atom, 3.93 g/cm³", "Neighbours: Ge has 3 S (2 at 2.42 and 1 at 2.44 Å) [GeS₃ trigonal pyramid]. S has 3 Ge (2 at 2.42 and 1 at 2.44 Å). The shortest Ge–Ge distance is 3.53 Å.", "The strongest bonds, judged by their lengths, form layers, and the shortest contact between those is Ge–S at 3.52 Å.", "Formation energy: −0.257 eV per atom, from Ge (space group Fd-3m) and orthorhombic S₈ (space group Fddd).", "Magnetism: no moments survive from a start with parallel spins.", "Band gap (r²SCAN): 1.36 eV, direct, at Γ."]}, "run_times": {"this_calculation": ["r²SCAN single point (8 atoms, 60 k-points, spin-polarised): 10 s on 4 vCPUs (Intel Xeon).", "r²SCAN relaxation (8 atoms, 60 k-points, 8 steps): 24 s on 4 vCPUs (Intel Xeon).", "r²SCAN relaxation (8 atoms, 216 k-points, 6 steps): 14 s on 16 vCPUs (Intel Xeon).", "r²SCAN single point with band energies, 2 runs (8 atoms, 60 k-points): 3 s (bands at 4 k-points) and 8 s (bands at 94 k-points) on 4 vCPUs (Intel Xeon).", "Together these used 6.7 vCPU-minutes."]}}